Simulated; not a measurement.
{"property": "migration barrier of a dopant or an impurity", "host": "BN", "host_structure": "hexagonal", "guest": "Mn", "defect": "interstitial Mn", "charge": 2, "unpaired_electrons": 5, "choice_of_charge": "A rough first look in r²SCAN tried the charges +3, +2, +1 and 0, and set aside +3, for which it had no lowest form that held its carriers. This one was taken as the lowest of the rest over part of the gap. It needn't be the stable one at a given Fermi level.", "definition": "The highest point of the lowest path that was found on which the guest can travel without end in at least one direction, counted from the defect's lowest form (a form is a relaxed local minimum), at a fixed charge and spin. As for diffusion in equilibrium, the path needn't pass through that form, though a guest that starts there has to get out of it first. The guest may take a host atom's site while that atom stays beside it (within 3.3 Å for the lowest form, unless the path has a lower one, and about 4.7 Å on the way, or 0.3 Å more in the larger cell). It leaves out the energy to form the defect, and any trapping at others.", "method": "Plane-wave PAW DFT in our DFT code, on the host's measured lattice (Wyckoff, Crystal Structures, volume 1, 1963), with the supercell fixed and all atoms free, but for one far atom in each layer, whose two coordinates along the layer were fixed to keep the layers in register. Forms were relaxed from many starts and joined by climbing-image elastic bands, in r²SCAN at 420 eV, in 128 sites with one mean-value k-point. The search then went on from its low forms and hops in 432 sites with the Γ point. In all it took 47 relaxations and 30 bands in r²SCAN. r²SCAN's barrier is from single points on the deciding structures, at 520 eV with one mean-value k-point. HSE06's adds to each of those the change from r²SCAN to HSE06 in the 128-site cell, where both relaxed the forms and the bands. HSE06 had no search of its own. The number of unpaired electrons was held, and a path on which it changes could be lower. A charged cell has a uniform background, and no correction, which would nearly cancel in a barrier. There is no zero-point, thermal, spin–orbit or added dispersion term.", "known_errors": "Against measured barriers of interstitials, r²SCAN missed 13 in covalent semiconductors, mostly silicon, by 0.11 eV on average (at worst 0.75 too low); 5 of H, Li and He in TiO₂, SnO₂ and In₂O₃ by 0.42 eV on average (at worst 1.15 too low); and 10 loosely measured ones, most in nitrides, by 0.43 eV on average (at worst 1.15 too low). HSE06 did about as well. None was of a halogen or in HfO₂, ZrO₂ or Al₂O₃, and a measured barrier can include trapping or be along a harder direction. The search can miss a lower form or path. A second one, with other random starts and twice the effort, moved 3 of 97 barriers by over 0.1 eV. VASP, on the same structures, came within 0.02 eV of 18 r²SCAN barriers of closed-shell defects in hosts with a gap, on average, and 0.11 at worst.", "migration_barrier_eV": {"r2SCAN": 0.45, "HSE06": 0.51}, "r2SCAN_barrier_is_for_travel": "within the (0 0 1) plane", "directions": {"about": "These are r²SCAN's as relaxed, and those by extent count from form A. Directions and planes are in the conventional cell, and stand for their equivalents, which together may span more dimensions than one path does. All but the lowest had a lighter search, and so are upper bounds.", "r2SCAN_barriers_by_extent_of_travel_eV": {"within the (0 0 1) plane": 0.45}}, "path": {"about": "Structures and energies here are r²SCAN's as relaxed, before the final single points, and energies count from form A. A letter stands for all of a form's copies by symmetry, and a hop may be taken either way. Up to five of the lowest forms are listed, with those on the path. Other atoms than those named may lie well off their sites.", "forms": {"A": {"r2SCAN_energy_eV": 0.0, "is": "Mn between the sites. Nearest to the guest are 6 N at 2.32 Å and at least 6 B at 2.44 Å."}, "B": {"r2SCAN_energy_eV": 0.53, "is": "Mn between the sites. Nearest to the guest are 4 N at 2.08 to 2.22 Å and 1 B at 2.24 Å."}}, "hops": [{"hop": 1, "between": ["A", "A"], "largest_moves": "Mn by 2.5 Å", "r2SCAN_energies_along_it_eV": [0.0, 0.07, 0.38, 0.45, 0.34, 0.08, 0.0], "is_the_highest": true}], "a_sequence_of_hops_that_repeats": [1], "at_the_highest_saddle": "Nearest to the guest are 1 N at 2.04 Å, 1 B at 2.13 Å, 3 N at 2.30 to 2.35 Å and 2 B at 2.52 to 2.53 Å."}, "r2SCAN_as_relaxed_by_sites_in_the_supercell_eV": {"128": 0.45, "432": 0.45, "128, for the larger cell's form and saddle": 0.45}, "structures": {"about": "The cells are the host's measured ones. The atoms are those within 4.5 Å of the guest, in Å from it, as r²SCAN relaxed them. The saddle needn't lie beside the lowest form.", "space_group": "P6_3/mmc (194)", "conventional_cell_ang": [[2.504, 0.0, 0.0], [-1.252, 2.169, 0.0], [0.0, 0.0, 6.661]], "supercell_ang": [[15.024, 0.0, 0.0], [-7.512, 13.011, 0.0], [0.0, 0.0, 19.983]], "lowest_form": ["Mn 0.00 0.00 0.00", "N 1.25 -0.72 1.82", "N 0.00 -1.44 -1.82", "N 1.25 0.72 -1.82", "N -1.25 -0.72 1.82", "N 0.00 1.44 1.82", "N -1.25 0.72 -1.82", "B 1.28 -0.74 -1.93", "B 0.00 -1.48 1.93", "B 1.28 0.74 1.93", "B -1.29 -0.74 -1.93", "B 0.00 1.49 -1.93", "B -1.29 0.74 1.93", "B 2.53 -1.46 1.77", "B 0.00 -2.92 -1.77", "B 2.53 1.46 -1.77", "B -2.53 -1.46 1.77", "B 0.00 2.92 1.77", "B -2.53 1.46 -1.77", "N 2.51 -1.45 -1.83", "N 0.00 -2.90 1.83", "N 2.51 1.45 1.83", "N -2.51 -1.45 -1.83", "N 0.00 2.90 -1.83", "N -2.51 1.45 1.83", "N 1.25 -3.61 -1.73", "N 2.50 -2.89 1.73", "N 3.75 -0.72 1.73", "N 3.75 0.73 -1.73", "N -1.25 -3.61 -1.73", "N 2.50 2.89 -1.73", "N -2.51 -2.89 1.73", "N 1.25 3.62 1.73", "N -3.76 -0.72 1.73", "N -3.76 0.73 -1.73", "N -2.51 2.89 -1.73", "N -1.25 3.62 1.73", "B 2.51 -2.90 -1.77", "B 3.77 -0.72 -1.77", "B 1.26 -3.63 1.77", "B 3.77 0.72 1.77", "B -1.26 -3.63 1.77", "B -2.51 -2.90 -1.77", "B 2.51 2.91 1.77", "B 1.26 3.63 -1.77", "B -3.77 -0.72 -1.77", "B -1.26 3.63 -1.76", "B -3.77 0.72 1.77", "B -2.51 2.91 1.77"], "highest_saddle": ["Mn 0.00 0.00 0.00", "N 0.06 -0.03 2.04", "B 0.06 -0.03 -2.13", "N -1.19 -0.74 -1.82", "N 0.05 1.41 -1.82", "N 1.30 -0.74 -1.82", "B -1.23 -0.77 2.06", "B 0.06 1.46 2.06", "B 1.35 -0.77 2.05", "B -2.48 -0.02 -1.75", "B -1.22 2.16 -1.75", "B -1.20 -2.22 -1.75", "B 1.33 2.16 -1.75", "B 1.31 -2.22 -1.74", "B 2.58 -0.02 -1.74", "N -2.45 -0.03 1.94", "N -1.20 2.14 1.94", "N -1.20 -2.20 1.94", "N 1.31 2.14 1.94", "N 1.31 -2.20 1.94", "N 2.56 -0.03 1.94", "N -2.45 1.42 -1.71", "N 0.06 -2.92 -1.70", "N 2.56 1.42 -1.70", "B -2.46 1.43 1.93", "B 0.06 -2.93 1.93", "B 2.57 1.43 1.93", "N -3.70 -0.75 -1.65", "N -1.20 3.59 -1.65", "N -2.45 -2.92 -1.65", "N 1.31 3.58 -1.65", "N 2.56 -2.92 -1.64", "N 3.81 -0.75 -1.64", "B -3.72 -0.76 1.86", "B -1.20 3.60 1.86", "B -2.46 -2.93 1.86", "B 1.31 3.60 1.86", "B 2.57 -2.93 1.86", "B 3.83 -0.76 1.86"]}, "warnings_in_any_run_including_those_set_aside": {"cutoff_below_recommended": "The cutoff of 420 eV is below the recommended 500 eV.", "changed_orbitals": "An atom's p, d or f electrons moved to other orbitals or atoms between two SCF runs.", "changed_spin": "The magnetic moment of an atom or the cell changed by 0.3 Bohr magnetons between two SCF runs.", "barrier_in_doubt": "The path is highest at an end point, so it has no barrier, to the accuracy of force_tolerance.", "neb_end_point": "The first end point is at least 0.440 eV higher than another geometry on the same side of the energy maximum, so the barrier from this end point is underestimated."}, "run_times": ["a first look at one charge, with several r²SCAN relaxations side by side, in our DFT code (129 atoms): 671 s on 16 vCPUs (AMD EPYC).", "a stretch of the search, which is many r²SCAN relaxations and elastic bands, in our DFT code (129 atoms): 5,099 s on 16 vCPUs (AMD EPYC).", "r²SCAN single point, in our DFT code, 2 runs (129 atoms): 31 to 36 s each on 16 vCPUs (AMD EPYC).", "a stretch of the search, which is many r²SCAN relaxations and elastic bands, in our DFT code (433 atoms): 3,235 s on 32 vCPUs (AMD EPYC).", "r²SCAN single point, at the higher cutoff and on the finer mesh, in our DFT code, 3 runs (433 atoms): 179 to 275 s each on 16 vCPUs (AMD EPYC).", "relaxations in r²SCAN and then in HSE06, in our DFT code (129 atoms): 162 s on 16 vCPUs (AMD EPYC).", "elastic bands in r²SCAN and then in HSE06, with their ends' relaxations, in our DFT code, 2 runs (129 atoms): 650 to 749 s each on 16 vCPUs (AMD EPYC).", "HSE06 single point, in our DFT code (129 atoms): 100 s on 16 vCPUs (AMD EPYC)."]}